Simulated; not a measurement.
{"step": "cyclo[C(CH2CH2)CHCHCHCH]* + O* → cyclo[C(CH2CH)CHCHCHCH]* + OH*", "face": "Ir(100)", "about": "Part of a network of reactions for the thermal atomic layer deposition of Ir on itself. The slab was cut from the crystal at rev-vdW-DF2's lattice (a = 3.859 Å), and is 7.7 Å thick, with its lowest 60% of atoms held. In rev-vdW-DF2 its surface energy is 22% above that of the lowest face that was tried, (111). In rev-vdW-DF2's tests of this slab with Cl, CO and an adatom, a finer k-mesh than the energies' moved an energy of adsorption by up to 0.009 eV (0.5%), a wider cell (where the site was the same) by 0.02 eV (0.9%), and more held layers by 0.06 eV (3.3%), where the percentages are of those energies' mean size. This face is as it was cut. A real clean Ir(100) takes on a denser, nearly hexagonal top layer, which many adsorbates undo, and which wasn't calculated.", "method": "Plane-wave PAW DFT in our DFT code. rev-vdW-DF2 made the structures and vibrations, from starts that learned potentials proposed, and r²SCAN+rVV10, optB88-vdW and RPBE are single points on those structures. optB88-vdW is close kin to rev-vdW-DF2, so their agreement shows little, and RPBE has no dispersion, so it binds large fragments too weakly. A star marks what is adsorbed. Each fragment is alone in its cell on a clean face, where a film that grows is crowded and rough. Energies are electronic, with no zero-point energy unless they say so. The slab is Ir80, with its lowest 48 atoms held, in a cell of 1.19 nm² by 25 Å, with a dipole correction. Its k-mesh is 2×2 shifted for structures and 3×3 shifted for energies, which are extrapolated from a Gaussian smearing of 0.2 eV. Each energy had a search for lower electronic states. rev-vdW-DF2's also tested for a magnet, and the other methods have spin only where it found one. Wavenumbers are with the slab held still, so by the reduced mass the stretch of a bond to one of its atoms is too low, by up to about half where that atom is much the lighter. Reactants and products are each at their lowest found, and apart, from runs that aren't among those timed here. Atoms count as bonded within 1.22 times the sum of their covalent radii plus 0.1 Å, and hollows of different stacking aren't told apart.", "search": "The learned potential PET-MAD began 18 scans and 40 guesses with the bonds half made, and refined the lowest, which it also tried at 24 other places. Another learned potential climbed from 32 copies of the lowest tops. DFT tried 2 of the lowest paths, and a lower one may exist. Moves between sites and conformers are taken to be faster than the step. One calculator jumped between all these structures, which is the likely cause of any warning on its trajectory's energy.", "known_errors": ["Against 15 barriers of small molecules on Ru, Rh, Ir and NiAl, derived from measurements (three are those of functionals that match molecular beams, one of them RPBE), the mean absolute error was 0.41 eV (46% of the mean size) in rev-vdW-DF2, 0.50 (55%) in r²SCAN+rVV10, 0.35 (39%) in optB88-vdW and 0.16 (18%) in RPBE. On average rev-vdW-DF2 put the 7 from the gas 0.56 eV (77%) too low, the 5 splittings on the surface 0.29 eV (31%) too low and the 3 recombinations 0.28 eV (22%) too high. In rev-vdW-DF2, 29 differences between them of over 0.2 eV (0.87 on average) were 58% off, and 86% had the right sign. So rev-vdW-DF2 missed our pass mark (0.2 eV and 25%, with differences under 50% off and 85% right in sign). RPBE met it. Trends between faces are barely tested. No measured case had a halogen, a precursor or a large ligand, or was on Mo or a silicide.", "A random 162 steps were searched again on PET-MAD alone, about three times as hard and from another seed. In rev-vdW-DF2 its top was over 0.1 eV lower (about 14% of a typical barrier) in 24, and that much higher in 11. Only 10 of the lower ones were converged saddles that lead to the products, and those were at most 0.5 eV lower.", "As a test of the program alone, VASP made r²SCAN+rVV10 single points on the same structures for 1099 steps of smaller fragments without spin. Its barriers differed from our DFT code's by a mean 0.004 eV (0.6% of their mean size), and by at most 0.03."], "outcome": "The top is a saddle that was converged on DFT's forces, with a negative curvature along its mode. DFT relaxations from its two sides gave the structures before and after it. Those could stop at 0.05 eV/Å, so either may be a shelf and no true minimum.", "top_above_the_reactants_eV": {"rev-vdW-DF2": 0.66, "r²SCAN+rVV10": 0.64, "optB88-vdW": 0.8, "RPBE": 0.82, "range": "0.18 eV, 25% of their mean size (0.16 eV without RPBE)"}, "reaction_energy_eV": {"rev-vdW-DF2": -0.52, "r²SCAN+rVV10": -0.62, "optB88-vdW": -0.45, "RPBE": -0.49, "range": "0.17 eV, 33% of their mean size (0.17 eV without RPBE)", "signs": "agree"}, "rates": {"about": "By transition-state theory, at kT/h over the highest in free energy of the top and the two sides, with no tunnelling, diffusion or count of equivalent paths. Where two fragments meet, a constant is per site, and is to be multiplied by both coverages. The adsorbate's atoms vibrate harmonically on a rigid slab, with imaginary modes and those under 50 cm⁻¹ raised to that, which understates the entropy of what is loosely bound.", "°C": [200, 300, 400], "forward": {"rev-vdW-DF2_zero_point_change_to_the_top_eV": -0.19, "rev-vdW-DF2_prefactor_over_the_top_at_300_°C_per_s": "2.5e+12", "log10_rate_constant_per_s": {"rev-vdW-DF2": [7.4, 8.3, 8.9], "r²SCAN+rVV10": [7.5, 8.4, 9.0], "optB88-vdW": [5.9, 7.1, 7.9], "RPBE": [5.7, 6.9, 7.7], "range": [1.8, 1.5, 1.3], "range_without_RPBE": [1.6, 1.3, 1.1]}}, "backward": {"rev-vdW-DF2_zero_point_change_to_the_top_eV": -0.19, "rev-vdW-DF2_prefactor_over_the_top_at_300_°C_per_s": "3.2e+12", "log10_rate_constant_per_s": {"rev-vdW-DF2": [1.9, 3.8, 5.1], "r²SCAN+rVV10": [1.0, 3.1, 4.5], "optB88-vdW": [1.2, 3.2, 4.6], "RPBE": [0.7, 2.8, 4.2], "range": [1.2, 1.0, 0.9], "range_without_RPBE": [0.9, 0.7, 0.6]}}}, "in_rev-vdW-DF2": {"apart": {"cyclo[C(CH2CH2)CHCHCHCH]*": "C to 1 Ir (×6)", "O*": "O to 2 Ir", "cyclo[C(CH2CH)CHCHCHCH]*": "C to 2 Ir; C to 1 Ir (×5)", "OH*": "O to 2 Ir"}, "along_the_path": {"before": {"eV_against_the_top_on_the_structures_mesh": -0.78, "parting_C1–H2_Å": 1.1, "forming_H2–O16_Å": 2.19, "bonded": "C to 2 Ir; H to 1 Ir; C to 1 Ir (×5); O to 2 Ir"}, "top": {"eV_against_the_top_on_the_structures_mesh": 0.0, "parting_C1–H2_Å": 1.41, "forming_H2–O16_Å": 1.24, "bonded": "C to 2 Ir; H to 1 Ir; C to 1 Ir (×5); O to 2 Ir"}, "after": {"eV_against_the_top_on_the_structures_mesh": -1.04, "parting_C1–H2_Å": 2.39, "forming_H2–O16_Å": 0.98, "bonded": "C to 2 Ir; C to 1 Ir (×5); O to 2 Ir"}}, "at_the_top": {"bonds_to_the_slab_Å": {"C1–Ir(s)": [2.04, 2.26], "H3–Ir(s)": [1.82], "C7–Ir(s)": [2.32], "C8–Ir(s)": [2.21], "C10–Ir(s)": [2.16], "C12–Ir(s)": [2.17], "C14–Ir(s)": [2.12], "O16–Ir(s)": [2.03, 2.04]}, "own_bonds_Å": {"C1–H3": 1.21, "C1–C4": 1.53, "C4–C7": 1.53, "C7–C8": 1.44, "C8–C10": 1.49, "C10–C12": 1.5, "C7–C14": 1.48, "C12–C14": 1.5, "H2–O16": 1.24}, "bader_charge_e": -0.92, "bader_charges_e": {"C1": -0.42, "C4": 0.07, "C7": -0.08, "C8": -0.09, "C10": -0.09, "C12": -0.1, "C14": -0.1, "O16": -0.87}, "work_function_eV": {"clean": 5.81, "with_it": 4.75}, "d_band_centre_of_the_bonded_atoms_when_clean_eV": -2.02, "largest_move_of_a_slab_atom_Å": 0.11, "wavenumbers_cm-1": "1493i 121 150 166 297 314 322 361 368 415 433 470 484 565 587 616 658 710 739 814 826 836 871 887 901 926 938 993 1008 1082 1106 1150 1198 1209 1245 1245 1276 1297 1346 1405 1406 1956 2892 2966 3004 3022 3029 3080", "structure_Å": "C1 0.00 0.00 1.68; H2 0.06 1.39 1.88; H3 -1.16 0.31 1.80; C4 0.28 -1.12 2.68; H5 -0.40 -1.04 3.55; H6 1.30 -0.98 3.06; C7 0.17 -2.54 2.13; C8 1.22 -3.53 2.15; H9 2.20 -3.36 2.60; C10 0.64 -4.89 2.04; H11 1.05 -5.70 2.66; C12 -0.85 -4.73 2.00; H13 -1.44 -5.36 2.68; C14 -1.13 -3.25 2.03; H15 -1.97 -2.89 2.63; O16 -0.10 2.57 1.53; Ir(s) -1.57 -0.04 0.05; Ir(s) 1.23 0.00 0.05; Ir(s) 1.27 -2.70 0.10; Ir(s) 1.23 -5.42 0.03; Ir(s) -1.48 -5.41 0.03; Ir(s) -1.54 -2.74 0.01; Ir(s) -1.55 2.73 0.10; Ir(s) 1.30 2.74 0.07"}}, "notes_on_the_results": {"doubts": ["The minimum just before the top, with the reactants side by side, lies 0.13 eV below them apart, so the barrier from there is that much higher."]}, "run_times": ["a search for a fragment's poses with the learned potential PET-MAD (95 atoms): 847 s on 16 vCPUs (Intel Xeon).", "a search for a step's saddles with the learned potential PET-MAD (96 atoms): 2,037 s on 16 vCPUs (Intel Xeon).", "rev-vdW-DF2 search for a saddle and its ends in our DFT code, with the learned potential PET-MAD choosing the steps (96 atoms): 829 s on 16 vCPUs (AMD EPYC).", "rev-vdW-DF2 relaxation of a slab in our DFT code (80 atoms): 58 s on 16 vCPUs (Intel Xeon).", "rev-vdW-DF2 single point on a slab in our DFT code, with a search for lower electronic states, 3 runs (80 to 96 atoms): 29 to 1,469 s each on 16 vCPUs (AMD EPYC, Intel Xeon).", "r²SCAN+rVV10 single point on a slab in our DFT code, with a search for lower electronic states, 2 runs (80 to 96 atoms): 193 to 543 s each on 16 vCPUs (AMD EPYC, Intel Xeon).", "optB88-vdW single point on a slab in our DFT code, with a search for lower electronic states, 2 runs (80 to 96 atoms): 49 to 317 s each on 16 vCPUs (AMD EPYC, Intel Xeon).", "RPBE single point on a slab in our DFT code, with a search for lower electronic states, 2 runs (80 to 96 atoms): 56 to 84 s each on 16 vCPUs (AMD EPYC).", "searches for saddles and their ends with a learned potential, and not DFT (96 atoms): 9 s on one shared H100.", "rev-vdW-DF2 force constants of an adsorbate by finite differences in our DFT code, 3 runs (96 atoms): 515 to 970 s each on 16 vCPUs (AMD EPYC, Intel Xeon)."]}